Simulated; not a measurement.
{"formula": "AcPaMo2O8", "space_group": "I-4", "property": "effective masses", "method": {"name": "r²SCAN+U without spin–orbit coupling or phonons, as the bare bands' conductivity masses, averaged over each edge's carriers at 300 K", "program": "The DFT code and BoltzTraP2 26.3.1"}, "notes": ["A carrier's mass is the harmonic mean over directions.", "The distance to the next band is the least at one k-point, among the states within 0.1 eV of the edge.", "A density-of-states mass is that of one band with both spins which would hold as many carriers.", "The moments are held in their order, which a real crystal may have lost at 300 K. Another order, even of nearly the same energy, can halve or double a heavy mass.", "These masses can depend strongly on the U, and with the same U two codes differed by a quarter in one of our tests. Real carriers in such a crystal may hop as small polarons, which are left out.", "In reality an actinide's 5f bands are much changed by spin–orbit coupling and by correlation, which are left out, so the figures for any edge that is made of them are only a rough guide.", "Coordinates of k are in the reciprocal axes of the conventional cell.", "The remaining notes are on the crystal's structure and ground state.", "Few compounds of Pa have been made, so a missing competing phase is likelier than usual.", "The gap in r²SCAN+U may be too narrow, but a U on Mo or W can also open a gap in a crystal that is really a metal.", "r²SCAN+U can choose the wrong magnetic order, or give one to a crystal that really has none."], "caution": "Some of these results are doubtful; see the notes after them.", "structure": {"cell": {"a": 5.342, "c": 11.285}, "sites": [["Ac", "2a", 0, 0, 0], ["Pa", "2c", 0, 0.5, 0.25], ["Mo", "2b", 0, 0, 0.5], ["Mo", "2d", 0, 0.5, 0.75], ["O", "8g", 0.1663, 0.2499, 0.4004], ["O", "8g", 0.2014, 0.7455, 0.8348]], "relaxed_in": "r²SCAN+U (U = 2.7 eV on Mo)", "starting_structure": "a calculated one from the Alexandria database"}, "values": {"electron_mass_mₑ": 5.5, "electron_masses_by_direction_mₑ": {"in the ab plane": 4.7, "along c": 8.6}, "electron_density_of_states_mass_mₑ": 7.8, "effective_density_of_conduction_states_at_300_K_per_cm3": 5.5e+20, "conduction_bottom_at": "zone-boundary point k = (0, 0, 1)", "distance_to_the_next_conduction_band_of_its_spin_eV": 0.0, "distance_to_the_conduction_bottom_of_the_other_spin_eV": 0.15, "hole_mass_mₑ": 5.5, "hole_masses_by_direction_mₑ": {"in the ab plane": 5.3, "along c": 5.8}, "hole_density_of_states_mass_mₑ": 7.8, "effective_density_of_valence_states_at_300_K_per_cm3": 5.5e+20, "valence_top_at": "near k = (0.13, 0.37, 0)", "distance_to_the_next_valence_band_of_its_spin_eV": 0.2, "distance_to_the_valence_top_of_the_other_spin_eV": 1.87}, "ground_state": {"method": "r²SCAN+U", "program": "dft", "energy_above_hull_meV_per_atom": 167, "magnetic_order": "ferromagnetic"}, "notes_on_the_results": {"notes": ["Two bands of one spin meet at the conduction bottom, to within 5 meV."], "on_the_method": {"known_error": "We have no test on magnets or on bands as narrow as its electrons' and holes', whose masses depend strongly on the functional and the U, and whose real carriers often hop as small polarons."}}, "run_times": {"this_property": ["r²SCAN+U single point with band energies, 5 runs (12 atoms, 256 k-points, spin-polarised): from 28 s (bands at 67 k-points) to 3.2 min (bands at 320 k-points) on 16 vCPUs, summing to 8.3 min.", "r²SCAN+U single point with band energies (12 atoms, 256 k-points, bands at 2 k-points, spin-polarised): 2.1 min on 4 vCPUs (Intel Xeon).", "BoltzTraP2, band interpolation and Boltzmann transport (12 atoms, 15 bands, 437 irreducible k-points): 13 s on 4 vCPUs (AMD EPYC).", "Together these used 2.4 vCPU-hours."]}}